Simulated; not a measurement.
{"formula": "Ca3BN3", "space_group": "P4/mmm", "property": "point defect", "of": {"defect": "C on N's site", "site": ["N", "2g", 0, 0, 0.334]}, "method": {"name": "r²SCAN supercell at one k-point, searched from several starting structures in PBEsol, corrected for its size, and set against HSE06's band edges", "program": "VASP 6.6.1, with our DFT code for the band edges and the permittivity, and pydefect 0.10.1 for the correction", "known_error": "Twenty-four acceptors' levels were 0.26 eV from measured ones on average, and mostly too deep; formation energies were 0.5 eV off for Schottky and Frenkel pairs, nearly all in halides, and a like calculation of neutral oxygen vacancies was 0.8 eV off."}, "notes": ["Only the nearest neighbours are listed, so longer bonds may be left out."], "values": {"host_band_gap_eV": 1.33, "stable_charges": [0, -1], "transition_levels": [{"charges": "0/-1", "above_valence_band_eV": 0.05, "below_conduction_band_eV": 1.28, "kind": "shallow acceptor"}], "formation_energy_with_fermi_level_at_valence_band_top_eV": {"0": 1.16, "-1": 1.21}, "formation_energy_with_fermi_level_in_mid_gap_eV": 0.55, "growth_for_these_energies": {"favours_the_defect": "most", "chemical_potentials_from_elements_at_0_K_eV": {"C": -0.45, "N": -2.64}, "in_equilibrium_with": ["solid Ca₂C₃ from our own calculations", "solid Ca₂N from the Materials Project", "solid Ca₅B₃CN₅ from our own calculations"]}}, "structure": {"cell": {"a": 3.548, "c": 8.108}, "sites": [["Ca", "1a", 0, 0, 0], ["Ca", "2h", 0.5, 0.5, 0.2771], ["B", "1b", 0, 0, 0.5], ["N", "1c", 0.5, 0.5, 0], ["N", "2g", 0, 0, 0.334]], "relaxed_in": "r²SCAN", "starting_structure": "a measured one from the Crystallography Open Database"}, "ground_state": {"method": "r²SCAN", "program": "our DFT code", "energy_above_hull_meV_per_atom": 0, "magnetic_order": "none"}, "notes_on_the_results": {"notes": ["Charges from +1 to −1 were calculated, in a supercell of 56 atoms whose images lie 10.0 Å apart. There, at one mean-value k-point, away from Γ, VASP relaxed eight defect structures with PBEsol, and then, with r²SCAN, the best at each charge that the defect held. A relaxation stops, often at its first step in the second functional, once it is predicted to gain under 4 meV more in the first or 8 meV in the second, and that gain is counted. One that runs out of steps may have up to 50 meV left. The size correction (after Kumagai and Oba) uses a static permittivity of 14.7 to 16.2 by axis. Of two sites it is on the one that is lowest at a charge of −1, by 1.48 eV in PBEsol. Its other charges were started only there, and on another site its levels may differ.", "Aligned by the mean electrostatic potential, HSE06's valence-band top lies 0.38 eV below r²SCAN's, and its conduction-band bottom 0.08 eV above r²SCAN's, whose gap is 0.87 eV with the supercell's settings. Unless it is said below, a deep level stays put while those edges move, so its depth changes by that edge's shift.", "The level (0/−1) is shallow: no deeper state of its hole was found by a search that began in PBEsol, and a hydrogen-like model with a calculated band mass of 0.88 free-electron masses binds it by roughly 0.049 eV.", "At a charge of −1, it has 1 B at 1.42 Å, where N had 1 B at 1.35 Å.", "N₂ is taken as no richer than at 1000 K and 1 bar, and all else is at 0 K. With the Fermi level less than 0.11 eV below the conduction-band bottom its energy is below zero, so it would form until it had pushed the Fermi level back.", "The remaining notes are on the crystal's structure and ground state.", "At its size, the gap in r²SCAN is typically 20 to 40% too narrow, by our tests, and can be under half the real one."]}, "run_times": {"this_property": ["Our DFT code, r²SCAN single point (7 atoms, 100 k-points): 6 s on 4 vCPUs (AMD EPYC).", "Our DFT code, HSE06 single point (7 atoms, 144 k-points): 15 s on 16 vCPUs (AMD EPYC).", "Our DFT code, r²SCAN single point with band energies (7 atoms, 216 k-points, bands at 4 k-points): 6 s on 4 vCPUs (AMD EPYC).", "Our DFT code, r²SCAN DFPT Γ-point phonons, permittivity and Born charges with their ground state (7 atoms, 216 k-points, further k-points of its own for the field's response): 26 s on 16 vCPUs (AMD EPYC).", "pydefect, finite-size charge corrections, 7 runs: 2 to 3 s each on 4 vCPUs (AMD EPYC), summing to 20 s.", "Its runs, timed or not, include those on the perfect crystal, and any on an element, but not those behind its hull of competing phases."]}}